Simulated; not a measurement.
{"formula": "RbLi2Br2Cl", "space_group": "Cmcm", "property": "orbital make-up of the electronic states", "method": {"name": "r²SCAN+rVV10, with Löwdin's projections of the states", "program": "our DFT code", "known_error": "In our tests on 61 crystals, our DFT code and VASP agreed within 0.05 eV on a centre and 1 point on a share nine times in ten, but another choice of orbitals often changes a share by 10 to 60% of itself, and typically moves a centre by 0.1 eV, or by 0.3 for an early metal's d and 0.7 for a metal's p."}, "notes": ["Our DFT code projects the states on free atoms' orbitals, made orthogonal by Löwdin's method, and our own script averages over energy, so counts and shares are approximate.", "A shell's centre is the mean energy of the middle 80% of its filled states, over all its element's atoms, and its marks are the means around their 10% and 90% points. Its count includes its share of the bonds, so a formally empty shell has one too.", "Energies are from the valence-band top, and states are counted down to −17 eV. A shell may have gaps between its marks, so its centre is a mean and needn't be a level. Weight in a distant band can pull a mark far out, and the centre too.", "The shares of the highest filled and the lowest empty state are means over any states that are degenerate with them. Those within 0.3 eV can differ, since a flatter band nearby can outweigh that state.", "These states are calculated without spin–orbit coupling, which would split Br 4p and Rb 4p.", "The remaining notes are on the crystal's structure and ground state.", "The gap of a halide in r²SCAN+rVV10 is typically 25 to 35% too narrow, by our tests."], "caution": "Some of these results are doubtful; see the notes after them.", "values": {"filled_shells": {"Rb 4p": {"electrons_per_atom": 6.0, "centre_eV": -9.08, "lower_mark_eV": -9.1, "upper_mark_eV": -9.0}, "Br 4p": {"electrons_per_atom": 5.7, "centre_eV": -0.75, "lower_mark_eV": -1.5, "upper_mark_eV": -0.2}, "Cl 3p": {"electrons_per_atom": 5.8, "centre_eV": -2.07, "lower_mark_eV": -2.7, "upper_mark_eV": -0.9}}, "shares_within_0.3_eV_of_the_valence_band_top_percent": {"Br 4p": 96, "Cl 3p": 3, "the rest": 1}, "shares_within_0.3_eV_of_the_conduction_band_bottom_percent": {"Br 4p": 2, "Cl 3p": 1, "the rest": 98}, "shares_of_the_highest_filled_state_percent": {"Br 4p": 98, "Cl 3p": 1, "the rest": 1}, "shares_of_the_lowest_empty_state_percent": {"the rest": 100}}, "structure": {"cell": {"a": 9.681, "b": 11.465, "c": 5.817}, "sites": [["Rb", "4c", 0, 0.1758, 0.25], ["Li", "8e", 0.3452, 0, 0], ["Br", "8g", 0.2075, 0.8756, 0.25], ["Cl", "4c", 0, 0.5969, 0.25]], "relaxed_in": "r²SCAN+rVV10", "starting_structure": "a calculated one from the Alexandria database"}, "ground_state": {"method": "r²SCAN+rVV10", "program": "our DFT code", "energy_above_hull_meV_per_atom": 40, "magnetic_order": "none"}, "notes_on_the_results": {"notes": ["The highest energy at which Rb 4p holds most of the states is −8.98 eV, and the next band begins 6.15 eV above that.", "The rest of the states lies in shells that aren't named, such as most elements' outer s, or in no orbital, as between the atoms. At the conduction-band bottom it is so large that the named shells are a poor description. Most metals' empty p shells aren't projected on, so their neighbours' counts and shares take in part of that weight."]}, "run_times": {"this_property": ["Our DFT code, r²SCAN+rVV10 single point with density of states (12 atoms, 80 k-points, 640-point k-mesh for the density of states): 17 s on 16 vCPUs (Intel Xeon)."]}}